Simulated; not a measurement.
{"material": "amorphous SiO₂/largely crystalline HfO₂ with an oxide layer of Y", "family": "dipole layers between amorphous silica and largely crystalline hafnia", "design": {"dopant": "Y", "codopant": null, "share": 50}, "added_cations_1e14_per_cm2": {"Y": 7.26}, "method": "Learned potentials made this structure. NEP89 quenched the two films, and PET-MAD relaxed them, and then, with every mass set to 25 u, melted the middle of the stack at 5000 K, held it at 3200 K for 4.5 ps, cooled it to 1400 K in 9 ps and then to 100 K, and relaxed it. r²SCAN at 500 eV (PAW, Γ point, dipole correction) then relaxed it for up to 12 steps, towards 0.12 eV/Å. Atoms tagged 0 stayed where the potentials put them, and those tagged 2 moved as one body. The undoped stacks' and crystalline oxides' values were calculated beforehand in the DFT code, with the same PAW files. A threshold shift is the vacuum step of a blank, which is the same stack with a layer of HfO₂, less this stack's.", "check_against_measurements": "This method missed its check: for six elements, differences between mean shifts were 0.32 V off, where 0.25 was allowed and predicting no change gives 0.44. That supports a large change's direction, and not its size. The other quantities are unchecked. Measured with Y alone, in other stacks: −0.14 V for 0.1 nm of its oxide, and −0.22 V for 0.7 nm (Zheng et al., IEEE Transactions on Electron Devices, 2022).", "limits": "There is no silicon channel, gate metal or fixed charge, and the layer was put at the interface by hand. The potentials have no explicit long-range electrostatics. PET-MAD's energies favour large dipoles more than r²SCAN's do, so it probably exaggerates differences between layers. The slab's free faces can set its gap. The melt's height is fixed by an assumed volume for each oxide, which the added thickness mostly repeats.", "note": "This is one small glass. Its step scatters from glass to glass by 0.6 to 1.2 V, depending on the layer, so only the mean of many is a prediction. A state's shares are as the DFT code divides it among the atoms, and another division would give other shares.", "zero_of_the_shifts": "The blank only adds HfO₂ to HfO₂, which should shift nothing, yet its vacuum step lies 0.26 ± 0.05 V from that of the stack with no layer, for an unknown cause. So the zero of these shifts is unsure by about that much, and those from the blank were mostly more negative than the measured ones.", "threshold_shift_of_all_cells_V": {"mean": -0.468, "standard_error": 0.07, "cells": 128, "mean_from_the_stack_with_no_layer": -0.203}, "r2SCAN": {"vacuum_step_hafnia_less_silica_eV": -0.753, "slab_gap_eV": 4.503, "highest_filled_state_shares": {"O": 0.95, "Si": 0.0, "Hf": 0.04, "Y": 0.01}, "lowest_empty_state_shares": {"O": 0.39, "Si": 0.0, "Hf": 0.61, "Y": 0.0}, "threshold_shift_V": -0.865, "largest_force_left_eV_per_angstrom": 0.108, "dopants": {"Y": {"effective_coordination_number": 5.25, "oxygen_bond_angstrom": 2.262, "share_of_its_oxygens_on_Si": 0.3, "share_of_its_oxygens_on_Hf": 0.7}}, "Si_O_Si_bridges": 43, "oxygens_on_one_Si": 10, "O_O_bonds": 0}, "structure_from_the_learned_potentials": {"cell_angstrom": [10.5, 10.5, 29.0], "elements": "O O O O Si O Si O O O O O Si O O Si Si Si O Si Si O O O Si O Si O O Si O O O Si O O O O O Si Si O O Si O O O O O Si Si O O O O O O Si Si O Si O O O Si Si O O Si O O Si O O Hf Hf O O O O O O O O O Hf Hf O Hf O Hf Hf Hf Hf O O Hf O Hf O O O O O O O O Hf Hf O Hf Hf Hf O O O Hf O O O O O O Hf O Hf O O O O O O Hf Hf O O O Hf O O O O Hf Hf O O O Y O O O O O Y Y O Y O Y O Y O Y Y", "tags": "10110000110111101011100100001110110111110001000101110100000011100101001011211212112221121211122221221211121222221122222121121111121221211112221211111111111111111111", "positions_angstrom": [[4.3, 7.795, 10.318], [8.443, 6.073, 7.678], [6.307, 2.694, 10.007], [5.916, 0.708, 11.864], [9.724, 2.888, 8.16], [2.887, 0.908, 7.864], [4.263, 3.494, 6.832], [10.034, 6.24, 5.668], [0.725, 8.617, 10.059], [3.558, 3.419, 15.175], [4.219, 4.968, 6.165], [9.831, 6.427, 10.166], [3.394, 1.839, 9.103], [4.786, 5.188, 9.939], [8.115, 4.943, 13.798], [7.697, 0.242, 5.689], [2.417, 2.453, 14.514], [8.454, 5.959, 6.045], [8.389, 0.948, 11.839], [0.763, 7.063, 10.721], [6.141, 4.374, 10.295], [3.634, 6.554, 8.027], [2.22, 6.694, 5.862], [1.016, 3.27, 14.868], [1.938, 1.7, 6.778], [7.77, 4.581, 5.455], [6.352, 8.117, 5.949], [4.83, 7.526, 5.804], [8.834, 3.497, 11.678], [6.048, 1.087, 10.227], [6.286, 4.475, 11.908], [3.028, 2.708, 6.076], [8.896, 8.842, 8.87], [8.949, 5.532, 9.128], [8.655, 2.882, 6.972], [9.302, 1.98, 9.489], [7.13, 0.142, 14.249], [4.43, 8.477, 13.487], [2.372, 1.036, 15.256], [9.37, 2.052, 11.124], [7.491, 9.409, 8.332], [9.236, 10.458, 5.246], [0.541, 7.594, 7.763], [1.928, 1.524, 11.68], [6.641, 9.567, 5.217], [3.904, 3.24, 8.424], [10.012, 4.357, 8.794], [6.793, 10.276, 9.589], [6.643, 8.289, 7.532], [3.718, 6.473, 9.657], [7.611, 3.968, 12.664], [2.365, 2.23, 10.26], [7.672, 0.173, 7.323], [10.437, 5.963, 14.918], [0.144, 10.117, 7.53], [0.609, 8.67, 5.362], [5.844, 3.1, 6.661], [0.024, 8.908, 8.611], [0.727, 7.261, 6.163], [7.322, 1.73, 5.137], [0.866, 7.047, 14.028], [2.572, 2.384, 12.901], [2.142, 6.304, 10.226], [1.306, 0.767, 5.605], [0.179, 10.134, 5.9], [7.17, 1.029, 12.935], [0.671, 2.4, 7.578], [7.504, 5.026, 9.706], [3.73, 6.478, 6.429], [7.495, 7.1, 5.403], [4.511, 0.858, 9.775], [7.357, 3.101, 6.043], [7.623, 8.896, 19.909], [2.493, 7.1, 18.151], [7.498, 7.162, 23.435], [6.371, 3.791, 19.782], [10.317, 7.288, 18.155], [8.646, 1.912, 23.863], [5.402, 1.89, 20.002], [8.972, 3.664, 22.05], [0.027, 3.62, 17.906], [7.521, 5.466, 20.02], [3.395, 5.409, 23.86], [0.998, 3.66, 21.857], [0.959, 8.912, 23.815], [3.789, 8.823, 18.398], [9.403, 1.899, 18.252], [8.647, 8.91, 23.863], [1.325, 0.158, 19.693], [6.246, 3.664, 21.85], [7.208, 0.553, 16.272], [4.182, 7.387, 15.044], [1.149, 7.168, 19.718], [7.498, 3.662, 23.436], [3.401, 8.916, 23.859], [6.205, 8.914, 23.804], [4.837, 8.914, 22.33], [3.977, 5.654, 16.414], [10.089, 8.913, 22.341], [3.4, 1.913, 23.859], [2.378, 8.896, 19.926], [3.717, 3.662, 22.042], [8.242, 9.189, 16.475], [2.64, 0.057, 18.026], [10.336, 8.964, 20.167], [3.722, 7.163, 22.05], [2.411, 1.935, 19.761], [4.837, 1.914, 22.329], [7.501, 0.161, 23.436], [0.956, 1.914, 23.818], [10.089, 1.914, 22.342], [2.251, 3.661, 23.44], [6.345, 0.019, 19.717], [5.087, 7.2, 18.301], [8.97, 7.166, 22.045], [6.2, 5.413, 23.807], [2.251, 7.162, 23.44], [6.248, 7.161, 21.848], [1.0, 7.165, 21.856], [5.044, 5.437, 20.232], [3.72, 0.165, 22.043], [2.374, 5.401, 20.011], [7.783, 7.174, 18.034], [2.255, 0.162, 23.441], [2.395, 6.501, 14.403], [6.496, 7.176, 19.716], [2.637, 3.875, 17.974], [8.776, 1.821, 16.232], [5.818, 1.984, 16.401], [0.953, 5.417, 23.808], [5.313, 10.328, 18.0], [8.643, 5.415, 23.859], [4.834, 5.412, 22.332], [3.82, 5.537, 18.549], [6.205, 1.915, 23.803], [5.066, 8.945, 20.195], [10.404, 5.376, 20.188], [9.014, 8.879, 18.405], [10.351, 1.853, 20.091], [8.973, 0.162, 22.05], [0.999, 0.162, 21.86], [6.248, 0.162, 21.85], [1.341, 3.668, 19.659], [10.085, 5.416, 22.335], [6.036, 6.568, 15.175], [0.025, 0.023, 17.989], [2.398, 0.017, 11.759], [4.189, 9.417, 11.668], [7.164, 2.588, 13.483], [8.042, 4.891, 16.468], [0.641, 8.498, 14.678], [3.494, 8.741, 16.307], [5.288, 4.012, 18.089], [8.022, 6.996, 15.7], [4.016, 1.88, 17.909], [7.887, 0.469, 18.417], [1.986, 4.914, 16.01], [8.019, 3.154, 18.92], [1.526, 9.85, 16.125], [0.688, 7.049, 12.363], [9.387, 3.797, 15.163], [0.319, 1.762, 11.72], [9.008, 5.314, 18.484], [5.674, 4.279, 15.91]]}, "structure_after_r2SCAN": {"cell_angstrom": [10.5, 10.5, 29.0], "elements": "O O O O Si O Si O O O O O Si O O Si Si Si O Si Si O O O Si O Si O O Si O O O Si O O O O O Si Si O O Si O O O O O Si Si O O O O O O Si Si O Si O O O Si Si O O Si O O Si O O Hf Hf O O O O O O O O O Hf Hf O Hf O Hf Hf Hf Hf O O Hf O Hf O O O O O O O O Hf Hf O Hf Hf Hf O O O Hf O O O O O O Hf O Hf O O O O O O Hf Hf O O O Hf O O O O Hf Hf O O O Y O O O O O Y Y O Y O Y O Y O Y Y", "tags": "10110000110111101011100100001110110111110001000101110100000011100101001011211212112221121211122221221211121222221122222121121111121221211112221211111111111111111111", "positions_angstrom": [[4.364, 7.831, 10.206], [8.443, 6.073, 7.678], [6.381, 2.771, 9.879], [5.993, 0.904, 11.815], [9.724, 2.888, 8.16], [2.887, 0.908, 7.864], [4.263, 3.494, 6.832], [10.034, 6.24, 5.668], [0.764, 8.644, 10.029], [3.887, 3.527, 14.854], [4.219, 4.968, 6.165], [9.886, 6.459, 10.129], [3.392, 1.846, 9.08], [4.811, 5.204, 9.949], [8.405, 5.046, 13.552], [7.697, 0.242, 5.689], [2.736, 2.536, 14.289], [8.454, 5.959, 6.045], [8.467, 0.938, 11.745], [0.821, 7.091, 10.671], [6.184, 4.419, 10.277], [3.634, 6.554, 8.027], [2.22, 6.694, 5.862], [1.331, 3.327, 14.647], [1.938, 1.7, 6.778], [7.77, 4.581, 5.455], [6.352, 8.117, 5.949], [4.83, 7.526, 5.804], [8.943, 3.499, 11.491], [6.104, 1.183, 10.174], [6.38, 4.446, 11.887], [3.028, 2.708, 6.076], [8.895, 8.841, 8.872], [8.981, 5.559, 9.125], [8.655, 2.882, 6.972], [9.374, 1.91, 9.436], [7.238, 0.159, 14.112], [4.733, 8.49, 13.196], [2.77, 1.143, 15.072], [9.472, 2.018, 11.058], [7.491, 9.409, 8.332], [9.236, 10.458, 5.246], [0.541, 7.594, 7.763], [1.987, 1.492, 11.599], [6.641, 9.567, 5.217], [3.904, 3.24, 8.424], [10.012, 4.357, 8.794], [6.779, 10.298, 9.577], [6.643, 8.289, 7.532], [3.755, 6.486, 9.64], [7.8, 4.021, 12.53], [2.285, 2.199, 10.154], [7.672, 0.173, 7.323], [10.731, 6.01, 14.788], [0.144, 10.117, 7.53], [0.609, 8.67, 5.362], [5.844, 3.1, 6.661], [0.024, 8.908, 8.611], [0.727, 7.261, 6.163], [7.322, 1.73, 5.137], [1.116, 7.114, 13.909], [2.794, 2.387, 12.677], [2.191, 6.32, 10.197], [1.306, 0.767, 5.605], [0.179, 10.134, 5.9], [7.282, 1.107, 12.858], [0.671, 2.4, 7.578], [7.531, 5.131, 9.731], [3.73, 6.478, 6.429], [7.495, 7.1, 5.403], [4.553, 0.941, 9.765], [7.357, 3.101, 6.043], [8.041, 8.969, 19.573], [2.92, 7.195, 17.823], [7.927, 7.256, 23.076], [6.798, 3.876, 19.425], [10.748, 7.389, 17.82], [9.075, 2.006, 23.504], [5.828, 1.969, 19.635], [9.401, 3.757, 21.691], [0.438, 3.73, 17.51], [7.947, 5.548, 19.671], [3.825, 5.502, 23.501], [1.427, 3.753, 21.498], [1.388, 9.005, 23.456], [4.224, 8.901, 18.068], [9.824, 1.993, 17.888], [9.076, 9.004, 23.504], [1.752, 0.248, 19.363], [6.676, 3.758, 21.491], [7.464, 0.596, 16.105], [4.524, 7.419, 14.772], [1.573, 7.259, 19.373], [7.927, 3.756, 23.077], [3.831, 9.009, 23.5], [6.635, 9.007, 23.445], [5.267, 9.008, 21.97], [4.331, 5.715, 16.089], [10.519, 9.006, 21.982], [3.83, 2.006, 23.5], [2.805, 8.98, 19.594], [4.146, 3.756, 21.683], [8.592, 9.278, 16.192], [3.107, 0.141, 17.735], [10.761, 9.073, 19.818], [4.151, 7.256, 21.691], [2.828, 2.03, 19.442], [5.266, 2.008, 21.97], [7.93, 0.255, 23.077], [1.386, 2.007, 23.458], [10.518, 2.007, 21.983], [2.68, 3.754, 23.081], [6.781, 0.101, 19.39], [5.516, 7.278, 17.938], [9.399, 7.259, 21.686], [6.63, 5.507, 23.448], [2.68, 7.256, 23.081], [6.677, 7.254, 21.489], [1.429, 7.259, 21.497], [5.474, 5.534, 19.882], [4.15, 0.259, 21.684], [2.801, 5.486, 19.676], [8.215, 7.253, 17.709], [2.685, 0.256, 23.082], [2.664, 6.6, 14.184], [6.923, 7.25, 19.361], [3.047, 3.944, 17.665], [9.081, 1.893, 15.947], [6.148, 2.102, 16.116], [1.382, 5.51, 23.449], [5.842, 10.385, 17.594], [9.073, 5.509, 23.5], [5.264, 5.506, 21.972], [4.241, 5.622, 18.217], [6.634, 2.009, 23.444], [5.484, 9.051, 19.828], [10.83, 5.459, 19.83], [9.43, 8.965, 18.072], [10.78, 1.957, 19.732], [9.403, 0.256, 21.691], [1.429, 0.255, 21.501], [6.678, 0.255, 21.491], [1.746, 3.758, 19.321], [10.514, 5.509, 21.976], [6.392, 6.654, 14.861], [0.466, 0.119, 17.637], [2.45, -0.018, 11.657], [4.318, 9.495, 11.48], [7.422, 2.663, 13.418], [8.347, 4.953, 16.187], [0.895, 8.562, 14.545], [3.901, 8.83, 15.993], [5.691, 4.11, 17.758], [8.369, 7.082, 15.398], [4.4, 1.993, 17.583], [8.341, 0.568, 18.16], [2.302, 4.971, 15.772], [8.459, 3.24, 18.599], [1.921, 9.928, 15.874], [0.774, 7.096, 12.29], [9.688, 3.831, 14.918], [0.383, 1.737, 11.748], [9.427, 5.403, 18.137], [6.041, 4.342, 15.576]]}, "run_times": ["melt and quench of 2 cells with the learned potential PET-MAD, 64 runs (164 atoms): 2,638 to 8,267 s each on 4 vCPUs (AMD EPYC, Intel Xeon).", "r²SCAN relaxation, 128 runs (164 atoms): 107 to 719 s each on 16 vCPUs (AMD EPYC, Intel Xeon).", "HSE06 single point, 4 runs (164 atoms): 399 to 619 s each on 16 vCPUs (AMD EPYC, Intel Xeon)."]}